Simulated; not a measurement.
{"film": "amorphous Ga–Sn oxide (Ga:Sn = 1:1)", "defect": "one added H", "series": "Added H atoms in amorphous Ga–Sn oxide (Ga:Sn = 1:1), from site to site", "method": "Plane-wave PAW DFT in our DFT code, at the one k-point (¼, ¼, ¼) and at the film's own fixed lattice. r²SCAN found the structures, with the middle of a smooth cutoff at 330 eV in the searches and then at 540 eV. HSE06, DD-PBE0 and HISS are single points at those structures, at 510 eV. DD-PBE0 has 1/ε∞ = 0.279 of exact exchange, by the film's calculated ε∞, and HISS is a double range-separated hybrid. An even number of electrons was relaxed without spin, and then tested for a lower magnetic state in r²SCAN, but in the hybrids only at saddles with a narrow gap. \"HSE06, relaxed\" is no single point, but has each structure converged again in HSE06. At each charge DFT relaxed starting structures about the site, and for a full shell that stayed there a learned potential proposed more. The lowest form at the site was taken, which needn't be the lowest in the cell. Where hops were searched, it then settled, step by step, into any lower minimum that it reaches with its electrons kept, either over less than 0.2 eV or, if that minimum is no hop away, by a way no higher than its lowest hop. Values are for the settled form unless they say otherwise. H was searched throughout one sphere, of radius 3.5 Å about an O, so its forms lie at different places. At +1 it's a hydroxyl. At −1 it was searched as H⁻ on metal, and separately as a hydroxyl beside two electrons that metals trap within 4.2 Å of the H, and a level takes the lower of those in each method unless it says otherwise. That second search mostly began by drawing two metals together as the O between them made way, or by making room for a lone pair on any Sn, Sb or Ge. It had no learned potential, hops or settling, so how fast its form arises is unknown, and charge 0 wasn't started from it. A formation energy has the Fermi level at the conduction edge, counts O from ½O₂ and H from ½H₂ at rest, and has Kumagai and Oba's correction for a charge's images. A level (q/q′) is the Fermi level at which those charges tie. Levels are counted from the same method's conduction edge in the perfect cell, with its atoms at rest, so a negative one is in the gap and a positive one in the band. That edge is at Γ, from a 2×2×2 mesh. Electrons that spread over more than a quarter of the atoms are the band's, and give no value. Atoms' shares and charges, lengths and harmonic wavenumbers are r²SCAN's. A free energy adds the ideal gas and three modes for each atom that comes or goes, and no other change in the film's vibrations or edges. To see whether the glass itself had relaxed, each full shell's form was undone, with any missing O put back in the best of up to 25 holes. A form one hop away wasn't, and may include such a gain. It's the end of one of the lowest few hops, and others may end lower. A metal counts as bonded to O and to H within 2.35 and 2.2 Å for Ga and 2.6 and 2.35 Å for Sn. A bond to O is broken or made if it passes that by 0.15 Å on both sides. Coordinates are in Å from the O, the vacant site, the H or the middle of two H.", "film's_making": "The film is modelled by 6 cubic and periodic cells of 154 atoms, with no surface and no hydrogen of their own. They're fully oxidised (Ga at +3, Sn at +4), so no cation dopes them, and they have no carriers. A learned potential cooled each from a melt, at 30 K/ps from 1,900 to 700 K, at no pressure. Its cations began mixed at random, and cells so small can't show whether they would separate. r²SCAN relaxed the cells to zero pressure, though a cube keeps a shear stress, mostly of 1 to 2 GPa, and aged them: it put a vacancy (neutral, and +2) or a proton at each O, or a hydride beside each metal atom, relaxed, undid that and relaxed again, and kept forms that were over 0.04 eV lower with no O–O or metal–metal bond. A wider search can still find lower ones. A sputtered or ALD film isn't made so, and its structure may differ.", "known_errors": "A random sample of defects was repeated, across some tens of amorphous oxides of In or Sn with various other cations. At the same structures, 34 r²SCAN levels differed in VASP by 0.03 eV, and 70 formation energies by 0.05 (root mean squares; 2 and 4% of the gap). From each method's conduction edge, 136 levels lay on average 0.53 eV higher in r²SCAN than in the RPA with G₀W₀'s edge, and 0.38 higher in HSE06 (20 and 14% of G₀W₀'s gap). DD-PBE0's and HISS's differed from the RPA's by 2 and 4% of it (root mean squares), though their gaps are 19 and 23% wider. None of those was a one-electron level, or that of a hydroxyl's own search. At 16 sites in ten oxides with other cations than In, Ga and Zn, about 50% more starts were added to r²SCAN's search for a hydroxyl at −1. Fourteen kept their energy within 0.05 eV. One came out 0.09 eV higher, and one 0.74 lower, which lowers its level by about a third of r²SCAN's gap. The following tests are of the same methods in amorphous In–Ga–Zn oxides. At 34 sites r²SCAN's search was repeated with twice the effort and another seed. Of their 60 forms, 49 kept their energy within 0.05 eV. Seven came out lower, by up to 0.4 eV (about 30% of r²SCAN's gap), and four higher, by up to 0.75. Forms in five compositions were relaxed again in cells eight times as large, in r²SCAN at the lower cutoff and with no new search. Some bare vacancies then gave their electrons to the band, and fell by 0.4 to 1.5 eV (30% of r²SCAN's gap or more), so the small cell can hold forms that a film wouldn't. They were all three neutral ones whose filled level lay within 0.3 eV of the conduction edge, three of 13 from there to 0.7, and seven of nine at +1 within 0.6, but none of 13 deeper forms. With electrons kept at the defect, 39 levels moved by 0.05 eV (root mean square; 4% of that gap), and 81 formation energies by 0.06, but 20 others, in which more than five atoms move over 0.5 Å, by 0.18 (15%). Those tests were made before the hydroxyl was searched at −1. With about twice the starts its energy stayed within 0.05 eV at 17 of 24 sites, fell at six, by up to 0.3 eV (about 25% of r²SCAN's gap), and rose at one, by 0.4. A site then also starts from the whole cell's other minima, which lowered about one in eight, by a median of 0.3 eV and up to 1.2. Others may be missed by as much. In cells eight times as large, 20 forms with two electrons trapped beside one H were relaxed again too. Five of the nine whose filled level lay over r²SCAN's conduction edge or within 0.3 eV of it gave them to the band, but none of 11 deeper ones. With their electrons kept, their levels moved by 0.05 eV (root mean square; 3% of r²SCAN's gap). With the hydroxyl, 13 r²SCAN levels differed in VASP by 0.02 eV (2% of the gap), and 11 lay on average 0.57 eV over the RPA's, HSE06's 0.36 over, DD-PBE0's 0.04 under and HISS's 0.06 over (19, 12, 1 and 2% of G₀W₀'s gap). The correction for images puts its whole charge at the H, which by a model of two point charges lowers its level by about 0.02 eV.", "lab_check": "Nothing that this method gives for defects in this film has been checked against measurements. Against six measured amorphous oxides with Sn or Mg, HSE06's gaps were on average 31% too narrow, and HISS's and DD-PBE0's 12 and 15% off (root mean squares). What follows is of the same method in oxides of In, Ga and Zn alone. We found no measured thermodynamic level or formation energy of this defect in an amorphous film, so those and their trends with composition are unchecked. r²SCAN and HSE06 make H a shallow donor in crystalline ZnO, In₂O₃ and β-Ga₂O₃, as H or muonium is observed to be, while DD-PBE0 and HISS put its (+1/−1) level 0.3 eV under β-Ga₂O₃'s conduction edge. In dense amorphous InGaZnO₄ each method makes the lowest H⁺ stabler than the lowest H⁻ up to the conduction edge, in all eight cells, and in HSE06 no neutral atom was stable at any of 58 sites, as measured carriers and muons imply. A hydroxyl beside two trapped electrons, which was searched after that check, is stabler than the cell's lowest H⁺ at the edge in one of them in DD-PBE0 and HISS, and in none in r²SCAN or HSE06. With no bar set, H⁻'s filled level there (at the 50 or so sites where it stood out from the valence band) was on average 27% shallower in HSE06 than a measured state that grows with H but may be OH's, and 3 to 6% deeper in HISS and DD-PBE0. Five of hydrogen's harmonic wavenumbers in crystalline ZnO and In₂O₃ were 5.3% from measured ones in r²SCAN (root mean square, with the stretches' anharmonicity taken out), which just misses our bar of 5%. HSE06's gap of amorphous InGaZnO₄ is 21% under measured ones, and DD-PBE0's and HISS's are 8 to 9% over.", "cell": {"atoms": "Ga28 Sn28 O98", "side_Å": 12.47, "film's_density_g/cm³": 5.95}, "site": "cell 3, site 62, an O that was chosen at random, apart from its cell's others", "cell's_gap_eV": {"r²SCAN": 1.61, "HSE06": 2.68, "DD-PBE0": 3.67, "HISS": 3.67, "HSE06, relaxed": 2.75}, "calculated_static_permittivity_in_the_correction": 12.2, "charges": [{"charge": "+1", "starting_structures": "58, of which 22 went to another place or bonding", "hydrogen_is": "a hydroxyl", "hydrogen": [{"nearest_O_Å": 0.976, "next_O_Å": 2.05, "between_those_O_Å": 3.0, "nearest_O's_metals": "Sn at 2.12 Å (6 O), Sn at 2.13 Å (5 O)", "Bader_charge_e": 0.6}], "from_the_chosen_site_Å": 3.36, "film's_change": {"furthest_move": "O by 0.62 Å", "move_over_0.5_Å": "1 O", "bonds_broken": "1 Ga–O", "bonds_made": "1 Ga–O"}, "atoms_within_3.5_Å_xyz": "H 0.00 0.00 0.00; O -0.70 0.46 0.50; O 1.79 -0.65 -0.76; O 0.14 -2.12 0.95; O -1.09 -1.46 -1.50; Sn -2.41 -0.35 -0.48; Sn 0.28 2.23 1.18; O 1.91 1.16 1.19; Sn 2.00 -1.17 1.19; O -0.19 2.94 -0.58; Sn 0.47 -1.32 -2.80; Ga -0.58 -3.17 -0.52; Ga 2.71 0.45 -1.91; O 1.13 -0.88 3.05; O -2.70 -1.86 0.86; O 0.09 0.68 -3.32; O -2.84 1.46 -1.21", "H's_wavenumbers_cm⁻¹": [3531, 1160, 641], "formation_energy_eV": {"r²SCAN": -0.58, "HSE06": -0.46, "DD-PBE0": -0.06, "HISS": -0.17}, "of_which_the_images'_correction_in_r²SCAN_eV": 0.11, "to_add_for_a_free_energy_eV": {"for its H, against 0.05 bar of H₂": {"100 °C": 0.45}}}, {"charge": "0", "searched_without": "any start from the hydroxyl beside trapped electrons, which with one electron may be a form too, and the lowest", "starting_structures": "2, of which 2 gave electrons to the conduction band", "no_form": "r²SCAN found none here, and the hybrids weren't tried."}, {"charge": "−1", "searched_as": "H⁻ on metal", "starting_structures": "45, of which 18 gave electrons to the conduction band and 2 went to another place or bonding", "hydrogen_is": "H on metal", "hydrogen": [{"nearest_O_Å": 2.109, "its_metals": "Sn at 1.69 Å (6 O)", "Bader_charge_e": -0.33}], "from_the_chosen_site_Å": 2.57, "film's_change": {"furthest_move": "O by 0.60 Å", "move_over_0.5_Å": "1 O", "bonds_made": "1 Ga–O"}, "atoms_within_3.5_Å_xyz": "H 0.00 0.00 0.00; Sn -1.63 -0.33 0.29; O 1.13 0.12 -1.78; O -1.17 1.73 1.17; O 1.79 -1.60 -0.02; Ga 2.48 0.17 -0.25; O -0.99 -2.27 -0.52; Sn 0.67 -1.94 -1.78; O -1.29 -0.88 2.25; O 1.98 1.93 0.19; O -2.40 1.13 -0.93; Ga -0.23 1.35 2.71; O 1.42 0.55 2.70; Ga -1.17 2.93 -0.35; O -0.53 2.69 -2.10", "H's_wavenumbers_cm⁻¹": [2046, 889, 556], "highest_filled_Kohn–Sham_level_with_over_8%_on_H,_where_near_or_over_the_valence_edge_eV": {"r²SCAN": -1.25, "HSE06": -2.09, "DD-PBE0": -3.04, "HISS": -2.91, "HSE06, relaxed": -2.17}, "formation_energy_eV": {"r²SCAN": 1.38, "HSE06": 1.18, "DD-PBE0": 0.73, "HISS": 0.72, "HSE06, relaxed": 1.12}, "of_which_the_images'_correction_in_r²SCAN_eV": 0.11, "a_lower_form_one_hop_away": {"hop": "from H on metal to a hydroxyl", "barrier_in_r²SCAN_eV": 1.03, "formation_energy_eV": {"r²SCAN": 0.83, "HSE06": 0.6, "DD-PBE0": 0.2, "HISS": 0.34, "HSE06, relaxed": 0.54}}, "to_add_for_a_free_energy_eV": {"for its H, against 0.05 bar of H₂": {"100 °C": 0.33, "250 °C": 0.45}}}, {"charge": "−1", "searched_as": "a hydroxyl beside two trapped electrons", "starting_structures": "123, of which 14 went to another place or bonding, 43 gave electrons to the conduction band and 5 trapped their charge elsewhere in the film", "hydrogen_is": "a hydroxyl", "hydrogen": [{"nearest_O_Å": 0.978, "next_O_Å": 1.8, "between_those_O_Å": 2.46, "nearest_O's_metals": "Sn at 2.01 Å (6 O), Sn at 2.13 Å (6 O)", "Bader_charge_e": 0.61}], "trapped_electrons": {"of_the_highest_filled_level": "Sn with 4 O has 36% (and gains 0.99 e)"}, "from_the_chosen_site_Å": 2.25, "film's_change": {"furthest_move": "O by 0.90 Å", "move_over_0.5_Å": "3 O", "bonds_broken": "1 Ga–O and 1 Sn–O", "bonds_made": "1 Ga–O and 1 Sn–O"}, "atoms_within_3.5_Å_xyz": "H 0.00 0.00 0.00; O -0.71 -0.02 -0.67; O 1.74 -0.18 -0.43; Sn 0.62 -0.47 -2.27; O -1.52 0.46 1.84; Sn -2.14 1.21 0.01; O 0.33 -2.29 1.49; O 0.92 1.57 -2.17; Sn 1.95 -2.17 0.22; Ga 2.34 1.62 -0.69; O 0.89 -2.42 -1.56; O 1.22 1.74 2.24; Sn -0.97 -1.32 2.70; O -1.20 2.94 0.62; Ga -0.38 2.58 2.26", "H's_wavenumbers_cm⁻¹": [3490, 1122, 666], "trapped_electrons'_Kohn–Sham_level_eV": {"r²SCAN": -0.2, "HSE06": -0.78, "DD-PBE0": -1.65, "HISS": -1.28, "HSE06, relaxed": -0.92}, "formation_energy_eV": {"r²SCAN": 0.68, "HSE06": 0.28, "DD-PBE0": -0.15, "HISS": -0.12, "HSE06, relaxed": 0.23}, "of_which_the_images'_correction_in_r²SCAN_eV": 0.1, "to_add_for_a_free_energy_eV": {"for its H, against 0.05 bar of H₂": {"100 °C": 0.44}}, "relaxed_at_+1,_in_r²SCAN_at_the_lower_cutoff": {"over_the_form_given_at_+1_eV": 0.48, "film's_furthest_atom_from_its_first_place_Å": 0.23}}], "level_(+1/−1)_from_the_conduction_edge_eV": {"r²SCAN": 0.63, "HSE06": 0.37, "DD-PBE0": -0.04, "HISS": 0.02}, "that_level_with_each_form_at_−1_eV": {"searched as H⁻ on metal": {"r²SCAN": 0.98, "HSE06": 0.82, "DD-PBE0": 0.4, "HISS": 0.44}, "searched as a hydroxyl beside two trapped electrons": {"r²SCAN": 0.63, "HSE06": 0.37, "DD-PBE0": -0.04, "HISS": 0.02}}, "that_level_with_the_lower_forms_one_hop_away_eV": {"r²SCAN": 0.63, "HSE06": 0.37, "DD-PBE0": -0.04, "HISS": 0.02}, "stable_charge_at_the_conduction_edge,_before_any_hop": {"r²SCAN": "+1", "HSE06": "+1", "DD-PBE0": "−1", "HISS": "+1"}, "those_methods_agree_on_it": false, "notes": ["At charge +1, relaxing in HSE06 led to another structure, with a move of 1.0 Å, so that has no value.", "In the second form at −1, in r²SCAN, the highest filled level lies over the conduction edge or within 0.3 eV of it, so in a larger cell the band may take its electrons.", "In the second form at −1, a start whose charge was trapped further off, and so doesn't count as this defect's, lay 0.4 eV lower in the search."], "note_on_the_runs": "A run of rough relaxations has up to four, with the time of all and the steps of the longest.", "run_times": ["rough r²SCAN relaxations of a search, in our DFT code, 67 runs (154 to 155 atoms): 68 to 2,069 s each on 4 vCPUs (AMD EPYC, Intel Xeon).", "relaxations with a learned potential, and not DFT, 2 runs (155 atoms): 5 to 6 s each on one shared H100.", "r²SCAN relaxation and single point, in our DFT code, 4 runs (154 to 155 atoms): 153 to 523 s each on 8 vCPUs (AMD EPYC, Intel Xeon).", "single points in HSE06, DD-PBE0, HISS, with the search for lower states, in our DFT code, 3 runs (155 atoms): 39 to 49 s each on one H100.", "HSE06 relaxation and single point, in our DFT code, 3 runs (155 atoms): 23 to 34 s each on one H100.", "r²SCAN force constants by finite differences, in our DFT code, 3 runs (155 atoms): 246 to 352 s each on 8 vCPUs (AMD EPYC, Intel Xeon).", "the molecule H₂ in each method, in our DFT code (2 atoms): 52 s on one H200.", "single points in HSE06, DD-PBE0, HISS, with the search for lower states, in our DFT code (154 atoms): 1,341 s on 16 vCPUs (Intel Xeon).", "HSE06 relaxation and single point, in our DFT code (154 atoms): 311 s on 16 vCPUs (AMD EPYC).", "single points in r²SCAN, HSE06, DD-PBE0, HISS, with the search for lower states, in our DFT code (154 atoms): 5,116 s on 32 vCPUs (Intel Xeon).", "single points in HSE06, with the search for lower states, in our DFT code (154 atoms): 36 s on one H100."]}